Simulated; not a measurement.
{"formula": "MnTh2N3", "space_group": "Immm", "property": "Bader charges", "method": {"name": "r²SCAN, with Bader's analysis of the density", "program": "our DFT code", "known_error": "In our tests on over 100 crystals, our DFT code's and VASP's mean charges of an element differed by 0.01 e in the median, and by about 0.3 e at most, in perchlorates, where our DFT code's match a calculation with all the electrons."}, "notes": ["Sites are numbered by element in the order of the structure's list, and are given only where an element's atoms differ by 0.05 e or more.", "A Bader charge is not an oxidation state: in a salt it's usually smaller, and in an alloy it also counts how the atoms share the space.", "Our own script averages the atoms' charges, and gives any maximum of the density on a bond between two like atoms of a non-metal or metalloid to those atoms.", "Electrons between the atoms, as in an electride, count as an atom's unless the density has a maximum there.", "The values leave out spin–orbit coupling.", "The remaining notes are on the crystal's structure and ground state.", "r²SCAN can give a metal moments that are too large, or that the real one lacks, and can choose the wrong order."], "values": {"mean_charges_e": {"Mn": 0.85, "Th": 2.2, "N": -1.75}, "charges_of_unlike_sites_e": {"N1": -1.68, "N2": -1.79}, "mean_basin_volumes_Å3": {"Mn": 11.8, "Th": 18.6, "N": 12.5}}, "structure": {"cell": {"a": 3.561, "b": 3.805, "c": 12.781}, "sites": [["Mn", "2a", 0, 0, 0], ["Th", "4i", 0, 0, 0.3546], ["N", "2d", 0.5, 0, 0.5], ["N", "4i", 0, 0, 0.1633]], "relaxed_in": "r²SCAN", "starting_structure": "a calculated one from the Materials Project"}, "ground_state": {"method": "r²SCAN", "program": "our DFT code", "energy_above_hull_meV_per_atom": 0, "magnetic_order": "antiferromagnetic"}, "run_times": {"this_property": ["Our DFT code, r²SCAN single point with Bader charges (12 atoms, 540 k-points, spin-polarised): 28 s on 16 vCPUs (AMD EPYC)."]}}